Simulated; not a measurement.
{"formula": "Co2ZrSn", "space_group": "Fm-3m", "property": "Raman spectrum", "method": {"name": "harmonic modes at Γ, from force constants by displacements in r²SCAN", "program": "The DFT code, with our own scripts for the modes and their symmetries", "known_error": "In our tests on 8 metals, half of 23 measured Raman lines were met within 2.1%, but three were 13 to 15% off."}, "notes": ["The lines' areas aren't calculated.", "Scattering by magnons is left out.", "The k-points can move a metal's low modes far: in our tests a denser mesh raised one by half in one metal, and made a large imaginary one real in another.", "The values leave out spin–orbit coupling.", "The remaining notes are on the crystal's structure and ground state.", "r²SCAN can give a metal moments that are too large, or that the real one lacks, and can choose the wrong order."], "caution": "Some of these results are doubtful; see the notes after them.", "structure": {"cell": {"a": 6.261}, "sites": [["Co", "8c", 0.25, 0.25, 0.25], ["Zr", "4a", 0, 0, 0], ["Sn", "4b", 0.5, 0.5, 0.5]], "relaxed_in": "r²SCAN", "starting_structure": "a measured one from the Crystallography Open Database"}, "values": {"lines_allowed_by_symmetry": 1, "strongest_line_cm-1": 192, "strongest_line_percent_of_area": null, "strongest_line_efficiency_1e-9_per_cm_per_sr": null, "total_efficiency_1e-9_per_cm_per_sr": null, "lines": [{"frequency_cm-1": 192, "symmetry": "T2g", "kinetic_energy_and_motion": "Co 100%"}], "optical_modes_by_where_symmetry_allows_them": {"Raman": "T2g", "infrared": "2T1u"}}, "ground_state": {"method": "r²SCAN", "program": "dft", "energy_above_hull_meV_per_atom": 0, "magnetic_order": "ferromagnetic"}, "notes_on_the_results": {"notes": ["In r²SCAN the crystal has no gap, so any laser would be in resonance.", "A separate calculation of its harmonic spectrum, by frozen waves, found no imaginary mode at its own wavevectors."]}, "run_times": {"this_property": ["r²SCAN finite-difference Γ-point phonons with their ground state (4 atoms, 15×15×15 k-mesh, spin-polarised): 95 s on 16 vCPUs (AMD EPYC)."]}}